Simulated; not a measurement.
{"formula": "Y3Ru2Ag", "space_group": "P4/mmm", "property": "electric field gradients and quadrupole couplings", "method": {"name": "r²SCAN", "program": "dft", "known_error": "In our tests on 74 crystals, 83 quadrupole couplings of various elements lay typically 10% from the measured ones, and within 25% four times in five, though small ones can be far off."}, "notes": ["The gradients are for atoms at rest. Vzz is the tensor's principal value of largest size. A coupling is the size of eQVzz/h, for the isotope's tabulated quadrupole moment Q (Stone, IAEA, INDC(NDS)-0833, 2021). A site's number counts its element's sites in the structure's order."], "caution": "Some of these results are doubtful; see the notes after them.", "values": {"sites": {"Y1": {"Vzz_1e21_V_per_m2": -1.92, "asymmetry": 0.0}, "Y2": {"Vzz_1e21_V_per_m2": 1.28, "asymmetry": 0.0}, "Ru": {"Vzz_1e21_V_per_m2": 3.33, "asymmetry": 0.0, "Vzz_axis": "along c", "isotope": "101Ru", "quadrupole_coupling_size_MHz": 37.0, "highest_NQR_line_MHz": 11.1}, "Ag": {"Vzz_1e21_V_per_m2": -3.82, "asymmetry": 0.0}}}, "structure": {"cell": {"a": 3.417, "c": 10.797}, "sites": [["Y", "1a", 0, 0, 0], ["Y", "2g", 0, 0, 0.3099], ["Ru", "2h", 0.5, 0.5, 0.1628], ["Ag", "1d", 0.5, 0.5, 0.5]], "relaxed_in": "r²SCAN", "starting_structure": "a calculated one from the Alexandria database"}, "ground_state": {"method": "r²SCAN", "program": "dft", "energy_above_hull_meV_per_atom": 0, "magnetic_order": "none"}, "notes_on_the_results": {"notes": ["By Löwdin's projections, Ru's d orbitals hold 7.56 electrons, and dxy + dx²−y² − (dxz + dyz)/2 − dz² is −0.07, with z along the axis of Vzz. These counts move charge from anions to cations, so they compare only between sites with like neighbours, and to about 0.03 electron. A positive imbalance makes Vzz more positive, but uneven p orbitals, which aren't counted, often outweigh it.", "At Y1, Y2 and Ag, a coarser mesh of k-points may change the gradient by up to a quarter, or by 0.04 × 10²¹ V/m² where it is small."]}, "run_times": {"this_property": ["r²SCAN single point with electric field gradients (6 atoms, 3,240 k-points): 11 s on 16 vCPUs (AMD EPYC).", "r²SCAN single point with electric field gradients (6 atoms, 1,452 k-points): 21 s on 4 vCPUs (AMD EPYC).", "r²SCAN single point (6 atoms, 726 k-points): 14 s on 4 vCPUs (AMD EPYC).", "Together these used 5.3 vCPU-minutes."]}}